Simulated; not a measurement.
{"formula": "FeOCl", "space_group": "Pmmn", "property": "altermagnetism and spin splitting", "method": {"name": "r²SCAN+U+rVV10 (U = 2.5 eV on Fe)", "program": "dft", "known_error": "Its classing of a given order agreed with a second analysis for all 137 antiferromagnets in our tests, so it is as sure as the calculated order and structure."}, "notes": ["These values belong to the calculated collinear order, which may well not be the real one, and another order would have others.", "The remaining notes are on the crystal's structure and ground state.", "In our tests on oxides, the gap in r²SCAN with a U missed measured ones by 0.5 eV on average, and was about as often too wide as too narrow.", "r²SCAN+U+rVV10 can choose the wrong magnetic order, or give one to a crystal that really has none."], "caution": "The crystal's structure or ground state is in some doubt; see the notes after the results.", "values": {"is_altermagnet": false, "largest_spin_moment_within_a_sphere_μB": 3.89}, "structure": {"origin_choice": 2, "cell": {"a": 3.297, "b": 3.779, "c": 7.9}, "sites": [["Fe", "2a", 0.25, 0.25, 0.1155], ["O", "2b", 0.25, 0.75, 0.048], ["Cl", "2b", 0.25, 0.75, 0.668]], "relaxed_in": "r²SCAN+U+rVV10 (U = 2.5 eV on Fe)", "starting_structure": "a measured one from the Crystallography Open Database"}, "ground_state": {"method": "r²SCAN+U+rVV10", "program": "dft", "energy_above_hull_meV_per_atom": 1, "magnetic_order": "antiferromagnetic"}, "notes_on_the_results": {"notes": ["In the calculated order, spins are opposed in half of the Fe–Fe pairs at 3.10 Å and in none at 3.30 Å. The real crystal's pattern can be another.", "It isn't an altermagnet, since a translation takes one spin's atoms to the other's, which makes the two spins' bands the same at every k-point. None of the orders that were searched is one.", "The remaining notes are on the crystal's structure and ground state.", "In its magnetic order, a distortion strains the crystal by up to 0.3%, which is averaged out in the structure that is given."]}}